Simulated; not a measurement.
{"formula": "Y3Co2Ni7", "space_group": "R-3m", "property": "magnetocrystalline anisotropy and orbital moments", "method": {"name": "r²SCAN with spin–orbit coupling, in the projected form, by second variation, summed by tetrahedra", "program": "dft", "known_error": "On 20 ferromagnetic metals in our tests, given their measured structures and orders, it had the measured easy direction for 16 and the anisotropy constant within a factor of two for 10, but another order can reverse its sign. r²SCAN has no unique form for spins that can tilt. On 60 random magnets with small cells, in the DFT code but with smearing, older PAW data and coarser k-meshes, the spin–orbit part in its multicollinear form, which we trust less, differed from the projected form's by a median of 21%, and had the other sign for 6. In the projected form, second variation came within 10% of self-consistent runs for 56 of the 58 of those that had both."}, "notes": ["The anisotropy field is 2K/M, the magnetic hardness is √(K/μ₀M²), and the bound on the energy product is for a coercivity as large as that field.", "The anisotropy is for 0 K, and includes the dipolar energy. We haven't tested the orbital moments against measurements.", "An element's sites are numbered as they come in the structure.", "The remaining notes are on the crystal's structure and ground state.", "r²SCAN puts the magnetic metals Cr, Fe and Co too low in energy beside many of their compounds, so one that has been made can seem unstable, most of all where that element is among its competing phases.", "r²SCAN can give a metal moments that are too large, or that the real one lacks, and can choose the wrong order."], "structure": {"cell": {"a": 4.946, "c": 24.238}, "sites": [["Y", "3a", 0, 0, 0], ["Y", "6c", 0, 0, 0.1385], ["Co", "6c", 0, 0, 0.3311], ["Ni", "3b", 0, 0, 0.5], ["Ni", "18h", 0.1674, 0.8326, 0.2523]], "relaxed_in": "r²SCAN", "starting_structure": "a calculated one from the Alexandria database"}, "values": {"anisotropy_constant_MJ_per_m3": 1.6, "anisotropy_energy_meV_per_magnetic_atom": 0.85, "easy_axis": "c", "direction_is_clear_of_the_k_point_error": true, "anisotropy_field_T": 13, "magnetic_hardness_parameter": 4.52, "bound_on_the_energy_product_kJ_per_m3": 20, "spin_magnetisation_T": 0.31, "orbital_moments_μB": {"spins along c": {"Y1": -0.02, "Y2": -0.008, "Co": 0.134, "Ni1": 0.007, "Ni2": 0.026}, "spins along a": {"Y1": -0.006, "Y2": -0.004, "Co": 0.08, "Ni1": 0.006, "Ni2": 0.024}}}, "ground_state": {"method": "r²SCAN", "program": "dft", "energy_above_hull_meV_per_atom": 31, "magnetic_order": "ferromagnetic"}, "notes_on_the_results": {"notes": ["Spin–orbit coupling is added to the collinear state by second variation. In r²SCAN the spin moments within atomic spheres are Y1 −0.12, Y2 −0.08, Co 1.78, Ni1 0.05, Ni2 0.37 μB. The magnetic atoms are taken to be those of Co.", "The easy axis is c. Spins at right angles to it, along a, cost 0.85 meV per magnetic atom more, so K = 1.60 MJ/m³, to within about 0.07 from the k-points and how they are summed.", "In meV per magnetic atom, the energy along a less that along c is made of +0.78 from spin–orbit coupling in second variation with smearing, +0.08 from removing the smearing and −0.01 from the dipolar fields between the atoms (without a sample's shape). Half the change in each element's spin–orbit energy is Y +0.02, Co +0.77, Ni −0.02. That splits what two elements cause together equally between them, and would add up to the first part if second order were exact.", "Orbital moments are means over a site's atoms, projected on orthogonalised (Löwdin) atomic orbitals, in second variation, and positive where parallel to the atom's spin.", "The dipolar part is summed over the spin density of the run without spin–orbit coupling. It leaves out each atom's field on itself, taking an atom to be all the points that lie nearest to it. With touching spheres as the atoms, it would be +0.00 meV per magnetic atom, in place of −0.01.", "In its projected form, r²SCAN sees the spin density only along the direction that is being tested, so a tilt of the spins away from that direction has no exchange field.", "By the DFT code's own check, the state without spin–orbit coupling may be unstable. No lower one was sought, and it could have another anisotropy.", "The finest k-mesh has 2,048 points. The directions' energies are summed on it by tetrahedra, which have no smearing but converge more slowly with the k-mesh. The density, the spin and orbital moments and the elements' shares have a Gaussian smearing of 0.1 eV. The PAW data and the cutoff, of 561 eV, are the defaults of the DFT code."]}, "run_times": {"this_property": ["r²SCAN single point (12 atoms, 256 k-points, spin-polarised): 89 s on 4 vCPUs (Intel Xeon).", "NumPy and SciPy, dipolar sum over the spin density: 13 s on 4 vCPUs (Intel Xeon).", "r²SCAN single point with force-theorem magnetic anisotropy, continued from the converged state (12 atoms, 256 k-points, 2,048-point k-mesh for the non-self-consistent bands, spin-polarised): 11 min on 4 vCPUs (Intel Xeon).", "Together these used 52 vCPU-minutes."]}}